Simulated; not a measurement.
{"formula": "Tl3TiBr6", "space_group": "P2_1/c", "property": "magnetic ground state among collinear orders", "method": {"name": "r²SCAN+U+rVV10 (U = 1.4 eV on Ti)", "program": "dft", "known_error": "On oxides and halides with a U in our tests, it told rightly whether a magnet has a net moment or is an antiferromagnet in 158 of 184, missed measured ordered moments by 0.3 μB on average, and gave an order to 10 of 11 that really have none. Its competing phases and elements may have used any of our builds. Put on one zero, their energies agreed within 0.13 meV per atom in nine of ten, but about one magnetic run in fifty ended in another state."}, "notes": ["The moments are spins alone, and a site's is that within a sphere whose radius is about 0.4 of its atom's shortest bond.", "The values with spin–orbit coupling rest on a further run, with no atom moved and the spins started along c. All the others leave it out.", "In our tests on five chlorides and bromides, the gap in r²SCAN with a U was up to 1.5 eV too narrow.", "A U can give moments to a compound with one d electron that really has none, as it does the metal SrVO₃, and VO₂, whose ions really pair."], "caution": "Some of these results are doubtful; see the notes after them.", "structure": {"cell": {"a": 7.174, "b": 8.412, "c": 12.307, "beta": 119.85}, "sites": [["Tl", "2a", 0, 0, 0], ["Tl", "4e", 0.1941, 0.0953, 0.747], ["Ti", "2d", 0.5, 0, 0.5], ["Br", "4e", 0.1512, 0.1516, 0.459], ["Br", "4e", 0.2974, 0.7318, 0.4337], ["Br", "4e", 0.4115, 0.0559, 0.2713]], "relaxed_in": "r²SCAN+U+rVV10 (U = 1.4 eV on Ti)", "starting_structure": "a calculated one from the Alexandria database"}, "values": {"magnetic_order": "ferromagnetic", "kind_of_order_is_decided_in_this_method": false, "net_moment_μB_per_formula_unit": 1.0, "magnetisation_T": 0.036, "site_moments_μB": {"Ti": 0.89}, "with_spin_orbit": {"sizes_of_spin_moments_μB": {"Ti": 0.89}, "net_spin_moment_μB_per_formula_unit": 1.0}, "without_it_on_the_same_k_points": {"sizes_of_spin_moments_μB": {"Ti": 0.89}, "net_spin_moment_μB_per_formula_unit": 1.0}, "list_of_orders": [{"order": "parallel spins", "energy_meV_per_magnetic_atom": 0}, {"order": "spins opposed in all of the Ti–Ti pairs at 7.17 Å and none at 7.45 Å", "energy_meV_per_magnetic_atom": 0.2}, {"order": "spins opposed in none of the Ti–Ti pairs at 7.17 Å and half at 7.45 Å", "energy_meV_per_magnetic_atom": 0.3}, {"order": "spins opposed in all of the Ti–Ti pairs at 7.17 Å and half at 7.45 Å", "energy_meV_per_magnetic_atom": 0.3}]}, "ground_state": {"method": "r²SCAN+U+rVV10", "program": "dft", "energy_above_hull_meV_per_atom": 5}, "notes_on_the_results": {"notes": ["By their coarse meshes of k-points, the list's energies can be several meV off.", "The magnetic order is undecided, since the lowest states are too close to rank with confidence. One of them has opposed spins and no net moment, and the values are for another. The spins lie 7.2 Å or more apart and hardly couple, so they would be paramagnetic at all but the lowest temperatures.", "This is the lowest state found from 12 collinear starts. The list's distances and energies, per Ti, are from rougher runs with fewer k-points, on the structure relaxed from parallel spins. With the full k-points, and relaxed only where that promised a gain, the best other state lies 0.2 meV per Ti higher. The gap depends on the order: in r²SCAN+U+rVV10 and on the same k-points, another state, with opposed spins and no net moment, has a gap that is 0.09 eV wider. The list leaves out further states, from +0.4 up.", "The electrons with a U may settle in several states, and this is the lowest that a search found in this cell."]}}